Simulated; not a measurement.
{"fragment": "NH2", "formula": "H2N", "covered_by": "Br*, 8 in the cell, or 7.2 a nm²", "face": "Mo(321)", "about": "Part of a network of reactions for the thermal atomic layer deposition of Mo on itself. The slab was cut from the crystal at rev-vdW-DF2's lattice (a = 3.149 Å), and is 8.2 Å thick, with its lowest 45% of atoms held. It has narrow (110) terraces, between close-packed steps. In rev-vdW-DF2's tests of this slab with Cl, CO and an adatom, a finer k-mesh than the energies' moved an energy of adsorption by up to 0.02 eV (0.9%), a wider cell (where the site was the same) by 0.010 eV (0.5%), and more held layers by 0.007 eV (0.4%), where the percentages are of those energies' mean size.", "method": "Plane-wave PAW DFT in our DFT code. rev-vdW-DF2 made the structures and vibrations, from starts that learned potentials proposed, and r²SCAN+rVV10, optB88-vdW and RPBE are single points on those structures. optB88-vdW is close kin to rev-vdW-DF2, so their agreement shows little. RPBE has no dispersion, so it binds large fragments too weakly, to the slab and to each other. A star marks what is adsorbed. Energies are electronic, with no zero-point energy unless they say so. PET-MAD ran with D3 dispersion. The slab is Mo66, with its lowest 30 atoms held, in a cell of 1.11 nm² by 25 Å, with a dipole correction. Its k-mesh is 2×2 shifted for structures and 3×3 for energies, which are extrapolated from a Gaussian smearing of 0.2 eV. Each energy had a search for lower electronic states. rev-vdW-DF2's also tested for a magnet, and the other methods have spin only where it found one. In a bond or a structure the slab's atoms are marked (s) and the layer's (l), and z is from the slab's highest atom under the layer alone. Atoms count as bonded within 1.22 times the sum of their covalent radii plus 0.1 Å, and hollows of different stacking aren't told apart. Wavenumbers are with the slab held still, so by the reduced mass the stretch of a bond to one of its atoms is too low, by up to about half where that atom is much the lighter. The layer is held still too, so the stretch of a heavy atom's bond to one of its light atoms can be several times too low. The layer's copies are spectators, and whatever the equation names is added to them. Every structure has that same count, which stay whole on the slab but are arranged anew, and its energy is taken against the layer alone, as its own search arranged it, which needn't be the lowest way. What is added can squeeze the spectators into the rest of a small cell, which can cost more than on a wide face at this coverage. Only a metal atom that is added, bare or in a complex, may bond to spectators, and not if one of its ligands is their like. Any other bond to one counts as another species, and so as another step. Whether such a layer would form, or last at a process's temperature, isn't tested here.", "the_layer_alone_in_rev-vdW-DF2": {"copies_by_their_bonds": {"Br to 3 Mo": 5, "Br to 2 Mo": 3}}, "known_errors": ["Against 9 binding energies of H, O and small molecules on Ru, Rh and Ir, derived from measurements, the mean absolute error was 0.33 eV (29% of the mean size) in rev-vdW-DF2, 0.49 (43%) in r²SCAN+rVV10, 0.33 (29%) in optB88-vdW and 0.29 (25%) in RPBE. In rev-vdW-DF2, all of them were too strong. RPBE's error is mostly that of NH₃ and two alkanes, which it binds too weakly or not at all. In rev-vdW-DF2, 7 differences between them of over 0.2 eV (0.61 on average) were 25% off, and 100% had the right sign. So rev-vdW-DF2 missed our pass mark (0.2 eV and 25%, with differences under 50% off and 85% right in sign). Trends between faces are barely tested. No measured case had a halogen, a precursor or a large ligand, or was on Mo or a compound.", "That check is of clean faces. Among spectators only two values were checked, water's binding among O on Ru and CO's barrier to burning among O on Rh (with 0.44 of a layer, against the measured 0.5), and the mean absolute error was 0.18 eV (20% of the mean size) in rev-vdW-DF2, 0.33 (37%) in r²SCAN+rVV10, 0.18 (21%) in optB88-vdW and 0.27 (30%) in RPBE. These are too few for a pass.", "A lower arrangement may exist. A fragment that is no step's reactant has seldom had such a start.", "Of 161 random states and tops on covered faces, a search twice as long from another seed found one lower by over 0.1 eV for 29 (18%), by 1.12 eV at most, and only a higher one for 25. It found one for 1 of the 2 that had none.", "In 14 random cases with no spin in the narrower cells, VASP's r²SCAN+rVV10 gave the saddles' heights over their two ends within 0.008 eV of this program's on average (1.0% of their mean size), and 0.04 eV at worst."], "search": "The learned potential PET-MAD relaxed 68 starts, and then 32 changes to the lowest. Some were set aside, as it bonded to a spectator (13 starts). Another learned potential relaxed the lowest again. DFT relaxed 4 of the proposed structures.", "reaction": "NH3(g) → NH2* + 0.5 H2(g)", "its_energy_eV": {"covered": {"rev-vdW-DF2": -1.2, "r²SCAN+rVV10": -1.31, "optB88-vdW": -1.22, "RPBE": -0.55, "range": "0.76 eV, 71% of their mean size (0.11 eV without RPBE)", "signs": "agree"}, "clean": {"rev-vdW-DF2": -1.72, "r²SCAN+rVV10": -1.87, "optB88-vdW": -1.75, "RPBE": -1.31}}, "rise_from_the_clean_face_eV": {"rev-vdW-DF2": 0.52, "r²SCAN+rVV10": 0.56, "optB88-vdW": 0.52, "RPBE": 0.76, "range": "0.24 eV, 41% of their mean size (0.04 eV without RPBE)", "signs": "agree"}, "in_rev-vdW-DF2": {"bonded": "N to 2 Mo", "bonded_on_the_clean_face": "N to 2 Mo", "bonds_to_the_slab_Å": {"N1–Mo(s)": [2.12, 2.14]}, "own_bonds_Å": {"N1–H2": 1.03, "N1–H3": 1.03}, "bader_charge_e": -0.45, "bader_charges_e": {"N1": -1.18, "H2": 0.37, "H3": 0.37}, "work_function_eV": {"the_layer_alone": 4.8, "with_it": 4.76}, "wavenumbers_cm-1": "179 386 498 612 637 760 1490 3319 3403", "to_the_nearest_spectators_Å": ["H2–Br(l) 2.92", "N1–Br(l) 3.18", "N1–Br(l) 3.19"], "structure_Å": "N1 0.00 0.00 1.40; H2 0.69 0.75 1.46; H3 -0.27 -0.27 2.36; Mo(s) -1.58 0.32 0.00; Mo(s) 0.46 -1.50 -0.03; Br(l) 3.46 -0.03 0.95; Br(l) -3.03 0.65 2.14; Br(l) 0.86 -2.98 2.13"}, "run_times": ["a search for a fragment's layers with the learned potential PET-MAD (80 atoms): 1,200 s on 16 vCPUs (AMD EPYC).", "anneals by molecular dynamics, and relaxations with a learned potential, and not DFT (74 atoms): 99 s on one shared H100.", "relaxations with a learned potential, and not DFT, 2 runs (74 to 77 atoms): 1 to 2 s each on one shared H100.", "rev-vdW-DF2 relaxation of a slab in our DFT code, 8 runs (74 to 77 atoms): 63 to 230 s each on 16 vCPUs (AMD EPYC, Intel Xeon).", "rev-vdW-DF2 single point on a slab in our DFT code, with a search for lower electronic states, 3 runs (74 to 77 atoms): 50 to 450 s each on 16 vCPUs (AMD EPYC, Intel Xeon).", "a search for a fragment's poses with the learned potential PET-MAD (69 atoms): 84 s on 16 vCPUs (AMD EPYC).", "a search for a fragment's poses among spectators with the learned potential PET-MAD (77 atoms): 179 s on 16 vCPUs (AMD EPYC).", "r²SCAN+rVV10 single point on a slab in our DFT code, with a search for lower electronic states, 2 runs (74 to 77 atoms): 207 to 234 s each on 16 vCPUs (AMD EPYC).", "optB88-vdW single point on a slab in our DFT code, with a search for lower electronic states, 2 runs (74 to 77 atoms): 78 to 103 s each on 16 vCPUs (AMD EPYC, Intel Xeon).", "RPBE single point on a slab in our DFT code, with a search for lower electronic states, 2 runs (74 to 77 atoms): 53 to 71 s each on 16 vCPUs (AMD EPYC).", "rev-vdW-DF2 force constants of an adsorbate by finite differences in our DFT code (77 atoms): 619 s on 16 vCPUs (Intel Xeon)."]}